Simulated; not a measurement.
{"formula": "Na2MoO4", "space_group": "Fd-3m", "property": "relaxed structure and ground state", "method": {"name": "optB86b-vdW", "program": "VASP 6.6.1", "in_general": "The crystal is relaxed with density functional theory in VASP, a plane-wave PAW code, using optB86b-vdW, a nonlocal van der Waals functional, with spin. DFT starts from a learned potential's guess (PET-MAD or PET-OMat) where that lies near the starting structure, and from the starting structure too where the guess goes far. A few collinear magnetic orders are tried wherever a moment survives, and the relaxation keeps the starting symmetry unless such an order lowers it. All this is at 0 K, for perfectly ordered crystals, without zero-point energy, spin–orbit coupling or a Hubbard U. VASP gives the energies, forces and stresses, and our own optimiser moves the atoms and the cell, with the stress corrected for the finite cutoff."}, "structure": {"origin_choice": 2, "cell": {"a": 9.109}, "sites": [["Na", "16c", 0, 0, 0], ["Mo", "8b", 0.375, 0.375, 0.375], ["O", "32e", 0.2619, 0.2619, 0.2619]], "relaxed_in": "optB86b-vdW", "starting_structure": "a measured one from the Crystallography Open Database", "before_relaxation": {"space_group": "Fd-3m", "origin_choice": 2, "cell": {"a": 9.109}, "sites": [["Na", "16c", 0, 0, 0], ["Mo", "8b", 0.375, 0.375, 0.375], ["O", "32e", 0.2627, 0.2627, 0.2627]]}}, "values": {"volume_Å3_per_atom": 13.49, "density_g_per_cm3": 3.62, "formation_energy_eV_per_atom": -2.203, "band_gap_eV": 4.37, "least_direct_gap_eV": 4.39, "magnetic_order": "none"}, "measured": ["Measured at 298 K: a = 9.109 Å (Fortes, Acta Crystallographica E, 2015; COD 2240655). The relaxed volume is the same. In the measured cell, the relaxed fractional coordinates put every atom within 0.02 Å of its measured place."], "notes_on_the_results": {"notes": ["Relaxed Na₂MoO₄: space group Fd-3m, 14 atoms in the primitive cell, 13.49 Å³ per atom, 3.62 g/cm³", "Neighbours: Na has 6 O at 2.39 Å [NaO₆ octahedron, angles 85 to 95°]. Mo has 4 O at 1.78 Å [MoO₄ tetrahedron]. O has 1 Mo at 1.78 Å and 3 Na at 2.39 Å. The shortest Na–Na distance is 3.22 Å, Na–Mo 3.78 Å and Mo–Mo 3.94 Å.", "Formation energy: −2.203 eV per atom, from bcc Na (space group Im-3m), bcc Mo (space group Im-3m) and O₂ molecules.", "Magnetism: no moments survive from a start with parallel spins.", "Band gap (optB86b-vdW): 4.37 eV, indirect, from Γ to a point near k = (0.49, 0, 0). The least direct gap is 4.39 eV, at Γ. Here k is in the reciprocal axes of the conventional cell."]}, "run_times": {"this_calculation": ["VASP, optB86b-vdW single point, 2 runs (14 atoms): 37 s (3×3×3 k-mesh, spin-polarised, light settings) and 66 s (5×5×5 k-mesh) on 16 vCPUs (Intel Xeon).", "The learned potential PET-OMat, finite-difference Hessian to precondition DFT's relaxation (14 atoms): 10 s on 4 vCPUs (AMD EPYC).", "VASP, optB86b-vdW relaxation (14 atoms, 3×3×3 k-mesh, 3 steps): 54 s on 16 vCPUs (AMD EPYC).", "VASP, optB86b-vdW single point with band energies (14 atoms, 4×4×4 k-mesh, bands at 41 k-points): 2.1 min on 16 vCPUs (AMD EPYC).", "Together these used 76 vCPU-minutes."]}}